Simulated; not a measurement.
{"formula": "La2YIn3Te6", "space_group": "C2/m", "property": "dielectric response", "method": {"name": "r²SCAN perturbation theory for the field, and r²SCAN+rVV10 finite displacements for the vibrations, at 0 K", "program": "dft", "known_error": "In our tests against measurements, in r²SCAN, electronic permittivities of main-group and closed-shell compounds were typically 4% too high (65 crystals), and static ones from 20 to 40 were 16% off (20, mostly measured at room temperature)."}, "notes": ["In our tests on crystals that have gaps under 1.5 eV and no Pb or Bi, the electronic permittivity was up to 40% off.", "The indices and the reflectance, at normal incidence, hold well below the gap and above the vibrations, and the polarisability is by Clausius and Mossotti's relation. A single permittivity is a mean over directions, and the single index and the reflectance follow from the mean electronic permittivity. The principal indices are listed lowest first, and the birefringence is their spread.", "Tensors have x along a and y in the plane of a and b, and a Born tensor is that of the atom at its site's listed position, with a row for each direction of the field. An element's sites are numbered in the structure's order.", "The listed frequencies are harmonic, at Γ and transverse, with each degenerate set given once. Stability away from Γ wasn't calculated.", "The values leave out spin–orbit coupling."], "caution": "Some of these results are doubtful; see the notes after them.", "structure": {"cell": {"a": 7.831, "b": 13.547, "c": 8.423, "beta": 108.02}, "sites": [["La", "4g", 0, 0.3336, 0], ["Y", "2a", 0, 0, 0], ["In", "2d", 0, 0.5, 0.5], ["In", "4h", 0, 0.1684, 0.5], ["Te", "4i", 0.2449, 0, 0.7694], ["Te", "8j", 0.2364, 0.1609, 0.2265]], "relaxed_in": "r²SCAN+rVV10", "starting_structure": "a calculated one from the Alexandria database"}, "values": {"static_permittivity": 23.9, "electronic_permittivity": 10.1, "ionic_permittivity": 13.8, "refractive_index": 3.18, "principal_refractive_indices": [3.121, 3.124, 3.289], "birefringence": 0.169, "reflectance_below_the_gap": 0.272, "electronic_polarisability_Å3_per_formula_unit": 76.3, "static_permittivity_tensor": [[21.9, 0, 0], [0, 21.6, 0], [0, 0, 28.1]], "electronic_permittivity_tensor": [[9.76, 0, 0.01], [0, 9.74, 0], [0.01, 0, 10.8]], "born_charges_e": [{"site": "La", "mean": 3.74, "tensor": [[4.21, 0, 0.01], [0, 4.17, 0], [0, 0, 2.85]]}, {"site": "Y", "mean": 3.52, "tensor": [[3.74, 0, -0.01], [0, 3.79, 0], [0.02, 0, 3.04]]}, {"site": "In1", "mean": 2.5, "tensor": [[2.07, 0, 0.17], [0, 2.06, 0], [0.16, 0, 3.38]]}, {"site": "In2", "mean": 2.49, "tensor": [[2.06, 0, -0.08], [0, 2.05, 0], [-0.08, 0, 3.37]]}, {"site": "Te1", "mean": -3.07, "tensor": [[-3.08, 0, -0.08], [0, -2.99, 0], [0.05, 0, -3.14]]}, {"site": "Te2", "mean": -3.09, "tensor": [[-3.05, 0, 0.04], [-0.06, -3.08, 0.07], [-0.03, -0.06, -3.14]]}], "infrared_active_frequencies_cm-1": [44, 51, 52, 54, 56, 58, 73, 79, 81, 91, 93, 107, 113, 113, 119, 141, 145, 157], "permittivity_that_each_adds": [0.21, 0.44, 1.08, 0.82, 0.34, 1.03, 4.17, 0.19, 0.09, 0.0, 0.0, 0.0, 2.28, 2.31, 0.04, 0.14, 0.18, 0.46], "other_optical_frequencies_cm-1": [43, 45, 54, 57, 78, 79, 85, 85, 91, 92, 106, 110, 112, 131, 132], "highest_polar_longitudinal_frequency_cm-1": 171}, "ground_state": {"method": "r²SCAN+rVV10", "program": "dft", "energy_above_hull_meV_per_atom": 84, "magnetic_order": "none"}, "notes_on_the_results": {"notes": ["The least direct gap is only 0.93 eV in r²SCAN+rVV10, whose gaps are usually too narrow, so the electronic permittivity and the figures that grow with it may be too large. In our tests r²SCAN's ε∞ was 7% above measurement in GaAs, but 29% in Cu₂O, whose band edge has d states.", "Of the 13.8 that the ions add to the mean permittivity, 4.17 comes from the vibration at 73 cm⁻¹ (kinetic energy 65% In and 31% Te), 2.31 from that at 113 cm⁻¹ (49% La, 40% Te and 10% Y) and 2.28 from that at 113 cm⁻¹ (52% La and 41% Te). The lowest vibration that adds 0.1 or more is at 44 cm⁻¹ (98% In), and adds 0.21. The polar vibrations' mean frequency, weighted by what each adds and taken over inverse squares, is 73 cm⁻¹.", "The lowest optical vibration's kinetic energy is 55% Te, 30% La and 16% In, and the highest one's 50% Y, 28% La and 16% Te.", "The structure's symmetry forbids piezoelectricity.", "The remaining notes are on the crystal's structure and ground state.", "In r²SCAN+rVV10, a gap as narrow as this crystal's is often half the real one, or less."]}, "run_times": {"this_property": ["r²SCAN+rVV10 finite-difference Γ-point phonons with their ground state (12 atoms, 63 k-points): 4.1 min on 16 vCPUs (Intel Xeon).", "r²SCAN DFPT permittivity and Born charges with their ground state (12 atoms, 63 k-points, further k-points of its own for the field's response): 2.5 min on 16 vCPUs (Intel Xeon).", "Together these used 1.8 vCPU-hours."]}}